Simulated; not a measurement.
{"subject": "A step of wet etching: the Si–Ge bond of Si(GeH₃)(OH)₂–GeH₃, attacked in water by NH₂O⁻, with 3 further water molecules", "context": "The cluster is a free molecule that stands for one site of SiGe, with no lattice to hold it. The etchant is met in alkalis with hydroxylamine. Clusters and etchants are crossed systematically, so this needn't be a workable etch, and one step's rate isn't a film's etch rate.", "cluster_smiles": "O[Si:1](O)([GeH3])[GeH3:2]", "etchant_smiles": "[O-:3]N", "numbered_atoms": "1 is the centre, 2 leaves it, and 3 or an atom like it attacks. Protons on N, O, S and halogens are free to move, so the names are of the starting forms.", "total_charge": -1, "method": {"search": "A learned potential (OrbMol-v2), with a correction for the solvent that we fitted to DFT, searched at random for the complexes, intermediates and saddles, with protons passing directly or by way of the other molecules. It kept only paths on which the named etchant breaks the named bond, though a water may bind the centre too, and which leave the cluster's other bonds whole. So an attack by another of the molecules, on another bond or on a capping group may be faster. Most of that search ran on a quicker network that we taught to copy the potential, which then refined the lowest. All structures are closed shells, so no path by way of radicals, or of the solid's own electrons and holes, was searched.", "structures_and_vibrations": "B3LYP-D4 in PySCF, in a C-PCM continuum of water with SMD's radii (but at least 2 Å for metals), then converged the lowest candidates, followed each saddle downhill to both its ends by relaxations in short steps, and gave the vibrations, by differences of its forces. Its basis is def2-SVP on H to F, and def2-TZVP on heavier atoms without the main groups' f functions, with diffuse functions on N, chalcogens and halogens. Every structure, vibration and energy here is from DFT or beyond. ", "energies": "Final energies are single points by PySCF, in the def2-TZVPD basis with density fitting, in SMD's continuum of water at 25 °C, with SMD18's radii for Br and I and at least 2 Å for each metal. Elements past Kr have def2's scalar-relativistic core potentials, and there is no other relativity, no spin–orbit coupling and no counterpoise correction. The second continuum is C-PCM, with 1.2 times the van der Waals radii (1.32 Å for H, and at least 2.4 Å for metals) and no surface tensions. The values in a vacuum are on the same structures. There most ions with two or more negative charges don't bind their last electrons, which only the basis holds in. CCSD(T) is a composite estimate of its basis limit in a vacuum, with ωB97M-V's solvation energy added: Hartree–Fock in quadruple zeta, MP2's correlation extrapolated from triple and quadruple zeta (both by PySCF), and Psi4's DLPNO-CCSD(T) less its local MP2 in triple zeta, with its normal cut-offs, but for a tight one on pairs and looser ones on triples. The bases are jun-cc-pV(n+d)Z for H, B to F and Al to Cl, cc-pwCVnZ for the d block, and aug-cc-pwCVnZ less its highest diffuse shell for the heavier p block, with core potentials from Cu on. The d block's outer cores and the heavier p block's d shells are correlated, and other cores are frozen. On 14 small reactions of ours, the local approximation was 0.014 eV (0.6% of their mean size) from canonical CCSD(T) on average, and at most 0.04 eV (3%), and bound every complex a little too weakly.", "charges_and_bond_orders": "Charges, Wiberg's bond orders (both in intrinsic atomic orbitals) and frontier levels are ωB97M-V's in SMD. Atoms are numbered by their lines in that point's own structure, and angles are in degrees.", "free_energies": "A free energy adds to each method's energy the zero-point and thermal terms of a rigid rotor and harmonic oscillator, with Grimme's free-rotor entropy for soft modes, at 1 mol/L. Each state is the lowest arrangement that was found for it, with no symmetry number or entropy of conformers, so values are for one bond. Changes of conformer and of hydrogen bonds, the moves of protons away from an intermediate's centre or within the reactants' and products' complexes, and a metal's uptake of water are all taken to be fast.", "barriers_and_rates": "The barrier is the largest rise in free energy along the path, from the separate reactants, their complex, or any intermediate that is reached before that rise's top. B3LYP-D4, with estimated thermal terms, judges which minima off the path are so reached. But where such a minimum seemed deep enough to raise the barrier, and its way in lay within about 30 kJ/mol of that top, ωB97M-V at 25 °C settles it for all methods. Every method's barrier is along the path that is lowest by ωB97M-V, which needn't be its own lowest. Rates are Eyring's, with no tunnelling or recrossing. The continuum is that of pure water at 25 °C at every temperature, which is a rough stand-in for a hot or concentrated bath, and its own entropy is counted in the energy. Bringing molecules together costs a gas's entropy here, so a barrier from the separate reactants probably grows too fast with temperature, by roughly 15 kJ/mol in 100 K, and these rates give no reliable activation energy."}, "known_errors": "These calculations missed their check against measurements, in every method. On 31 measured rates of molecules in water, ωB97M-V's barriers are 13 kJ/mol (17%) off on average, which is over a hundredfold in rate. It orders 49 of 53 clearly different pairs of molecules' rates rightly, but its differences are about as far off as the measured ones are large. Against 19 etch rates of Si, Ge and their compounds, each taken as one site's barrier, it's 27 kJ/mol (30%) off, and orders only 16 of 21 clear pairs rightly, so it doesn't predict selectivities. Its 22 activation energies are 30 kJ/mol (51%) too low on average. No molecule tested an oxidation, fluoride's attack on Si, or any bond of Si or Ge but Si–O, and nothing tested HfO₂, ZrO₂, a low-k film or any III–V compound but AlN. For bonds of Ge, ωB97M-V rightly makes SiGe slower than Si in TMAH, but with a barrier 40 kJ/mol (46%) too high. That of Ge in H₂O₂ is 57 (83%) too high, which wrongly makes it slower than Si there, though it really etches far faster. In our own tests, three new searches in place of the one, with an earlier and less thorough way of following them up, moved 102 barriers by 4 kJ/mol (6%) on average, 13 of them by over 10, and by at most 26. Converging and vibrating the structures again in a triple-zeta basis on every atom moved 21 smaller cases' barriers by 1.2 kJ/mol (1.4%) on average, and by at most 4. The forces leave out the grid's response. Adding it, on a finer grid, moved 34 structures' free energies by 0.3 kJ/mol on average (0.4% of a typical barrier), and by at most 3.", "separate_reactants": {"about": "The zero of every level is the cluster alone at 1 mol/L, and the etchant together with its waters at 1 mol/L, each in the continuum. The etchant's waters are arranged as in a further search, for forms with fewer hydrogen bonds, whose softer vibrations lower the free energy. ", "cluster": {"centre": "Si2", "centre's_charge": 1.14, "centre's_neighbours": [{"atoms": "Si2–Ge5", "group": "GeH₃, which leaves", "length_ang": 2.399, "bond_order": 0.91, "charge": 0.15}, {"atoms": "Si2–O1", "group": "OH", "length_ang": 1.664, "bond_order": 0.75, "charge": -0.91, "hydrogen_bonds_accepted": 0, "angle_from_the_leaving_atom": 110}, {"atoms": "Si2–O3", "group": "OH", "length_ang": 1.664, "bond_order": 0.75, "charge": -0.91, "hydrogen_bonds_accepted": 0, "angle_from_the_leaving_atom": 110}, {"atoms": "Si2–Ge4", "group": "GeH₃", "length_ang": 2.386, "bond_order": 0.94, "charge": 0.19, "angle_from_the_leaving_atom": 115}], "highest_filled_eV": -9.09, "lowest_empty_eV": 0.843}, "etchant_with_its_waters": {"molecules": "H₂NO⁻ + 3 H₂O", "highest_filled_eV": -8.154, "imaginary_modes_counted_as_real_per_cm": ["20i"]}}, "mechanism": "associative: the centre takes a new group, and the bond breaks afterwards", "lowest_path_found": [{"point": "the reactants' complex", "molecules": "Ge₂SiH₇O₂⁻ + H₃NO + 3 H₂O", "free_energy_at_25_C_kJ_per_mol": {"ωB97M-V": -19.2, "PBE0-D3(BJ)": -23.6, "r²SCAN-D4": -25.7, "LC-ωPBE-D3(BJ)": -15.6, "ωB97M-V in C-PCM": -27.6}, "energy_without_thermal_terms_by_ωB97M-V_kJ_per_mol": -98.5, "centre": "Si2", "centre's_charge": 1.17, "centre's_neighbours": [{"atoms": "Si2–Ge5", "group": "GeH₃, which leaves", "length_ang": 2.414, "bond_order": 0.86, "charge": 0.1}, {"atoms": "Si2–O1", "group": "OH", "length_ang": 1.668, "bond_order": 0.73, "charge": -0.94, "hydrogen_bonds_accepted": 0, "angle_from_the_leaving_atom": 108}, {"atoms": "Si2–O3", "group": "O", "length_ang": 1.609, "bond_order": 0.91, "charge": -1.02, "hydrogen_bonds_accepted": 3, "angle_from_the_leaving_atom": 110}, {"atoms": "Si2–Ge4", "group": "GeH₃", "length_ang": 2.406, "bond_order": 0.89, "charge": 0.13, "angle_from_the_leaving_atom": 109}]}, {"point": "saddle 1", "what": "Between the two ends of its descents, Si2–O6 forms and H25 moves from N7 to O3.", "unstable_mode_per_cm": "85i", "that_mode_mostly_changes": ["Si2–O6"], "free_energy_at_25_C_kJ_per_mol": {"ωB97M-V": 18.8, "PBE0-D3(BJ)": 21.1, "r²SCAN-D4": 15.2, "LC-ωPBE-D3(BJ)": 23.7, "ωB97M-V in C-PCM": 18.0}, "energy_without_thermal_terms_by_ωB97M-V_kJ_per_mol": -63.7, "centre": "Si2", "centre's_charge": 1.15, "centre's_neighbours": [{"atoms": "Si2–Ge5", "group": "GeH₃, which leaves", "length_ang": 2.392, "bond_order": 0.9, "charge": 0.15}, {"atoms": "Si2–O1", "group": "OH", "length_ang": 1.702, "bond_order": 0.67, "charge": -0.93, "hydrogen_bonds_accepted": 0, "angle_from_the_leaving_atom": 97}, {"atoms": "Si2–O3", "group": "OH", "length_ang": 1.666, "bond_order": 0.75, "charge": -0.92, "hydrogen_bonds_accepted": 1, "angle_from_the_leaving_atom": 121}, {"atoms": "Si2–Ge4", "group": "GeH₃", "length_ang": 2.394, "bond_order": 0.89, "charge": 0.14, "angle_from_the_leaving_atom": 115}, {"atoms": "Si2–O6", "group": "O(N)", "length_ang": 2.474, "bond_order": 0.17, "charge": -0.64, "hydrogen_bonds_accepted": 2, "angle_from_the_leaving_atom": 80}]}, {"point": "intermediate 1", "what": "an adduct", "molecules": "Ge₂SiH₁₀NO₃⁻ + 3 H₂O", "free_energy_at_25_C_kJ_per_mol": {"ωB97M-V": -9.6, "PBE0-D3(BJ)": -3.8, "r²SCAN-D4": -10.6, "LC-ωPBE-D3(BJ)": 5.4, "ωB97M-V in C-PCM": -15.0}, "energy_without_thermal_terms_by_ωB97M-V_kJ_per_mol": -89.9, "centre": "Si2", "centre's_charge": 1.3, "centre's_neighbours": [{"atoms": "Si2–Ge5", "group": "GeH₃, which leaves", "length_ang": 2.593, "bond_order": 0.66, "charge": -0.07}, {"atoms": "Si2–O1", "group": "OH", "length_ang": 1.69, "bond_order": 0.7, "charge": -0.91, "hydrogen_bonds_accepted": 0, "angle_from_the_leaving_atom": 92}, {"atoms": "Si2–O3", "group": "OH", "length_ang": 1.703, "bond_order": 0.66, "charge": -0.88, "hydrogen_bonds_accepted": 1, "angle_from_the_leaving_atom": 91}, {"atoms": "Si2–Ge4", "group": "GeH₃", "length_ang": 2.42, "bond_order": 0.84, "charge": 0.1, "angle_from_the_leaving_atom": 89}, {"atoms": "Si2–O6", "group": "O(N)", "length_ang": 1.786, "bond_order": 0.51, "charge": -0.63, "hydrogen_bonds_accepted": 1, "angle_from_the_leaving_atom": 176}]}, {"point": "saddle 2", "what": "Between the two ends of its descents, Si2–Ge5 breaks.", "unstable_mode_per_cm": "83i", "that_mode_mostly_changes": ["Si2–Ge5"], "free_energy_at_25_C_kJ_per_mol": {"ωB97M-V": -3.6, "PBE0-D3(BJ)": 4.3, "r²SCAN-D4": -1.5, "LC-ωPBE-D3(BJ)": 19.8, "ωB97M-V in C-PCM": -14.1}, "energy_without_thermal_terms_by_ωB97M-V_kJ_per_mol": -82.5, "centre": "Si2", "centre's_charge": 1.43, "centre's_neighbours": [{"atoms": "Si2–Ge5", "group": "GeH₃, which leaves", "length_ang": 3.046, "bond_order": 0.32, "charge": -0.29}, {"atoms": "Si2–O1", "group": "OH", "length_ang": 1.666, "bond_order": 0.73, "charge": -0.9, "hydrogen_bonds_accepted": 0, "angle_from_the_leaving_atom": 84}, {"atoms": "Si2–O3", "group": "OH", "length_ang": 1.673, "bond_order": 0.7, "charge": -0.88, "hydrogen_bonds_accepted": 1, "angle_from_the_leaving_atom": 84}, {"atoms": "Si2–Ge4", "group": "GeH₃", "length_ang": 2.377, "bond_order": 0.9, "charge": 0.16, "angle_from_the_leaving_atom": 82}, {"atoms": "Si2–O6", "group": "O(N)", "length_ang": 1.714, "bond_order": 0.61, "charge": -0.64, "hydrogen_bonds_accepted": 1, "angle_from_the_leaving_atom": 177}]}, {"point": "intermediate 2", "what": "an intermediate with the bond broken and a new group on the centre", "molecules": "GeSiH₇NO₃ + GeH₃⁻ + 3 H₂O", "free_energy_at_25_C_kJ_per_mol": {"ωB97M-V": -33.4, "PBE0-D3(BJ)": -25.9, "r²SCAN-D4": -33.8, "LC-ωPBE-D3(BJ)": -7.7, "ωB97M-V in C-PCM": -46.2}, "energy_without_thermal_terms_by_ωB97M-V_kJ_per_mol": -108.9, "centre": "Si2", "centre's_charge": 1.54, "centre's_neighbours": [{"atoms": "Si2–Ge5", "group": "GeH₃, which leaves", "length_ang": 4.361, "bond_order": 0, "charge": -0.38}, {"atoms": "Si2–O1", "group": "OH", "length_ang": 1.633, "bond_order": 0.8, "charge": -0.94, "hydrogen_bonds_accepted": 0, "angle_from_the_leaving_atom": 121}, {"atoms": "Si2–O3", "group": "OH", "length_ang": 1.645, "bond_order": 0.75, "charge": -0.9, "hydrogen_bonds_accepted": 1, "angle_from_the_leaving_atom": 40}, {"atoms": "Si2–Ge4", "group": "GeH₃", "length_ang": 2.378, "bond_order": 0.91, "charge": 0.16, "angle_from_the_leaving_atom": 128}, {"atoms": "Si2–O6", "group": "O(N)", "length_ang": 1.674, "bond_order": 0.69, "charge": -0.66, "hydrogen_bonds_accepted": 0, "angle_from_the_leaving_atom": 71}]}, {"point": "saddle 3", "what": "Between the two ends of its descents, H12 moves from O3 to Ge5.", "unstable_mode_per_cm": "1377i", "that_mode_mostly_changes": ["O3–H12", "Ge5–H12"], "free_energy_at_25_C_kJ_per_mol": {"ωB97M-V": -19.6, "PBE0-D3(BJ)": -17.6, "r²SCAN-D4": -32.0, "LC-ωPBE-D3(BJ)": -1.7, "ωB97M-V in C-PCM": -31.6}, "energy_without_thermal_terms_by_ωB97M-V_kJ_per_mol": -86.4, "centre": "Si2", "centre's_charge": 1.53, "centre's_neighbours": [{"atoms": "Si2–Ge5", "group": "GeH₃, which leaves", "length_ang": 4.201, "bond_order": 0, "charge": -0.1}, {"atoms": "Si2–O1", "group": "OH", "length_ang": 1.647, "bond_order": 0.76, "charge": -0.94, "hydrogen_bonds_accepted": 0, "angle_from_the_leaving_atom": 121}, {"atoms": "Si2–O3", "group": "OH", "length_ang": 1.613, "bond_order": 0.87, "charge": -0.99, "hydrogen_bonds_accepted": 1, "angle_from_the_leaving_atom": 38}, {"atoms": "Si2–Ge4", "group": "GeH₃", "length_ang": 2.385, "bond_order": 0.89, "charge": 0.14, "angle_from_the_leaving_atom": 129}, {"atoms": "Si2–O6", "group": "O(N)", "length_ang": 1.688, "bond_order": 0.66, "charge": -0.67, "hydrogen_bonds_accepted": 0, "angle_from_the_leaving_atom": 74}], "other_changing_bonds": [{"atoms": "O3–H12", "length_ang": 1.266, "bond_order": 0.36}, {"atoms": "Ge5–H12", "length_ang": 1.823, "bond_order": 0.57}]}, {"point": "the products' complex", "molecules": "GeSiH₆NO₃⁻ + GeH₄ + 3 H₂O", "free_energy_at_25_C_kJ_per_mol": {"ωB97M-V": -95.3, "PBE0-D3(BJ)": -77.6, "r²SCAN-D4": -90.9, "LC-ωPBE-D3(BJ)": -82.7, "ωB97M-V in C-PCM": -93.5}, "energy_without_thermal_terms_by_ωB97M-V_kJ_per_mol": -165.6, "centre": "Si2", "centre's_charge": 1.5, "centre's_neighbours": [{"atoms": "Si2–Ge5", "group": "GeH₄, which leaves", "length_ang": 4.719, "bond_order": 0, "charge": 0.38}, {"atoms": "Si2–O1", "group": "OH", "length_ang": 1.666, "bond_order": 0.73, "charge": -0.94, "hydrogen_bonds_accepted": 0}, {"atoms": "Si2–O3", "group": "O", "length_ang": 1.588, "bond_order": 0.98, "charge": -1.07, "hydrogen_bonds_accepted": 2}, {"atoms": "Si2–Ge4", "group": "GeH₃", "length_ang": 2.387, "bond_order": 0.88, "charge": 0.13}, {"atoms": "Si2–O6", "group": "O(N)", "length_ang": 1.7, "bond_order": 0.64, "charge": -0.67, "hydrogen_bonds_accepted": 0}]}], "barrier": {"at_25_C_kJ_per_mol": {"ωB97M-V": 38.1, "PBE0-D3(BJ)": 44.7, "r²SCAN-D4": 41.0, "LC-ωPBE-D3(BJ)": 39.3, "ωB97M-V in C-PCM": 45.6}, "range_over_the_methods_kJ_per_mol": 7.5, "that_range_as_percent_of_ωB97M-V's_barrier": 20, "by_ωB97M-V_it_runs": "from the reactants' complex to saddle 1", "its_parts_by_ωB97M-V_kJ_per_mol": {"energy_in_a_vacuum": 46.9, "the_continuum": -12.2, "zero_point_energy": -2.4, "thermal_enthalpy": -3.2, "minus_T_times_entropy": 8.9}, "the_same_rise_by_the_structures'_B3LYP-D4_kJ_per_mol": 53.4}, "rates": [{"celsius": 25, "barrier_by_ωB97M-V_kJ_per_mol": 38.1, "log10_of_the_rate_per_second_with_1_mol_per_L_of_etchant": {"ωB97M-V": 6.1, "PBE0-D3(BJ)": 5.0, "r²SCAN-D4": 5.6, "LC-ωPBE-D3(BJ)": 5.9, "ωB97M-V in C-PCM": 4.8}, "log10_of_the_dilute_rate_constant_from_the_separate_reactants_by_ωB97M-V_L_per_mol_s": 9.5}, {"celsius": 80, "barrier_by_ωB97M-V_kJ_per_mol": 39.1, "log10_of_the_rate_per_second_with_1_mol_per_L_of_etchant": {"ωB97M-V": 7.1, "PBE0-D3(BJ)": 6.1, "r²SCAN-D4": 6.6, "LC-ωPBE-D3(BJ)": 6.9, "ωB97M-V in C-PCM": 6.0}}], "net_reaction": {"about": "That bond's reaction with the neutral reagent, between separate molecules in the continuum with no explicit water, each at 1 mol/L but for water, which is pure. Against eight measured equilibria, ωB97M-V's net reactions are 28 kJ/mol (109%) too favourable for the four in which HF replaces a borate's OH, and 6 (47%) off on average for the rest.", "smiles": "NO + O[Si](O)([GeH3])[GeH3] >> NO[Si](O)(O)[GeH3] + [GeH4]", "free_energy_at_25_C_kJ_per_mol": {"ωB97M-V": -97.1, "PBE0-D3(BJ)": -79.0, "r²SCAN-D4": -94.2, "LC-ωPBE-D3(BJ)": -86.6, "CCSD(T)": -93.5, "ωB97M-V in C-PCM": -98.7}, "energy_without_thermal_terms_by_ωB97M-V_kJ_per_mol": -93.6}, "other_saddles_or_held_points": {"about": "These are the structures' own B3LYP-D4 energies, with no thermal terms, above the reactants' complex. None is on the paths above.", "list": [{"between": ["the products' complex", "an intermediate with the bond broken and a new group on the centre"], "is_a_saddle": true, "energy_kJ_per_mol": 41.2, "changing_bonds_ang": ["Ge–H 1.86", "N–H 1.35"]}, {"between": ["the reactants' complex", "an adduct"], "is_a_saddle": true, "energy_kJ_per_mol": 64.2, "changing_bonds_ang": ["Si–O 2.22"]}, {"between": ["an intermediate with the bond broken and a new group on the centre", "an adduct"], "is_a_saddle": true, "energy_kJ_per_mol": 66.4, "changing_bonds_ang": ["Si–Ge 2.77"]}, {"between": ["intermediate 1", "an adduct"], "is_a_saddle": true, "energy_kJ_per_mol": 74.9, "changing_bonds_ang": ["O–H 1.21", "N–H 1.08", "O–H 1.21", "O–H 1.58"]}]}, "starts_in_the_search": 9390, "series": ["Si–GeH₃, with OH or GeH₃ on the centre, in which what changes is the number of GeH₃ groups on the centre", "Si(GeH₃)–GeH₃, with H or OH on the centre, in which what changes is the number of OH groups on the centre", "Si(GeH₃)–GeH₃, with OH or F on the centre, in which what changes is the number of F groups on the centre", "M(OH)₂ with two M′H₃ groups, one of which leaves, in which what changes is the elements M and M′", "Si(GeH₃)(OH)₂–GeH₃ with each etchant"], "structures_ang": {"the separate cluster": ["O -1.335 -1.035 1.150", "Si -0.541 0.064 0.185", "O -1.574 1.255 -0.349", "Ge 1.015 1.164 1.622", "Ge 0.428 -1.064 -1.697", "H -1.884 -1.717 0.731", "H -2.167 1.060 -1.092", "H 0.290 1.842 2.804", "H 2.030 0.153 2.190", "H 1.793 2.245 0.845", "H 1.190 -0.071 -2.600", "H 1.421 -2.152 -1.238", "H -0.665 -1.744 -2.552"], "the reactants' complex": ["O -1.521 0.656 -1.231", "Si -1.014 -0.049 0.194", "O 0.444 -0.719 0.068", "Ge -2.707 -1.674 0.722", "Ge -1.000 1.652 1.906", "O 2.425 0.910 0.584", "N 2.243 2.025 -0.291", "O 0.828 -3.078 1.263", "O 1.336 -1.296 -2.366", "O 0.729 1.455 -2.563", "H -0.778 1.042 -1.768", "H 1.676 0.272 0.362", "H -2.389 -2.406 2.050", "H -2.830 -2.771 -0.365", "H -4.117 -1.056 0.890", "H -0.109 2.869 1.546", "H -2.412 2.227 2.189", "H -0.477 1.118 3.263", "H 1.884 2.793 0.287", "H 3.187 2.304 -0.572", "H -0.006 -3.264 1.719", "H 0.680 -2.191 0.827", "H 0.972 -1.147 -1.443", "H 0.705 -1.893 -2.793", "H 0.980 0.518 -2.716", "H 1.272 1.704 -1.760"], "saddle 1": ["O 2.309 1.361 1.685", "Si 1.094 0.780 0.646", "O 2.002 -0.099 -0.439", "Ge 0.091 2.731 -0.313", "Ge -0.223 -0.293 2.330", "O -0.652 -0.238 -0.781", "N -0.005 -0.404 -2.043", "O -3.051 0.733 -1.071", "O 1.895 -2.908 0.066", "O -0.902 -2.768 -0.169", "H -2.114 0.363 -0.952", "H -0.860 -1.768 -0.336", "H -0.050 2.650 -1.852", "H -1.334 2.958 0.249", "H 0.878 4.037 -0.018", "H -1.716 -0.412 1.960", "H 0.281 -1.717 2.663", "H -0.161 0.508 3.657", "H -0.340 -1.278 -2.463", "H -0.319 0.350 -2.663", "H 3.052 1.816 1.259", "H -2.971 1.663 -0.813", "H 0.913 -2.957 0.016", "H 2.071 -1.951 -0.051", "H 1.438 -0.296 -1.266", "H -1.325 -2.860 0.697"], "intermediate 1": ["O 0.208 -1.606 1.942", "Si -0.245 -0.243 1.050", "O -1.660 -0.384 0.114", "Ge 1.087 1.777 1.021", "Ge -1.591 0.741 3.037", "O 0.728 -0.802 -0.339", "N 0.447 -2.085 -0.919", "O 1.990 -1.991 -3.222", "O -1.637 0.811 -2.424", "O 1.199 0.740 -2.506", "H -0.208 -1.697 2.810", "H -2.494 -0.241 0.584", "H 2.420 1.779 0.222", "H 1.454 2.196 2.470", "H 0.251 2.957 0.459", "H -0.906 0.639 4.443", "H -3.018 0.150 3.325", "H -1.895 2.274 2.938", "H 0.624 -2.779 -0.185", "H -0.564 -2.113 -1.094", "H 1.971 -1.021 -3.305", "H 1.439 -2.137 -2.401", "H -0.671 0.888 -2.572", "H -1.695 0.387 -1.540", "H 1.089 0.221 -1.664", "H 1.677 1.541 -2.244"], "saddle 2": ["O -0.420 -1.794 1.526", "Si -0.195 -0.278 0.872", "O -1.049 0.002 -0.540", "Ge 0.530 1.574 2.173", "Ge -2.852 0.356 2.218", "O 1.344 -0.598 0.187", "N 1.529 -1.764 -0.643", "O 2.343 1.532 -1.368", "O 0.787 -1.548 -3.306", "O 0.001 1.080 -2.894", "H -1.272 -1.919 1.971", "H -1.991 0.189 -0.406", "H -0.304 2.822 1.814", "H 2.027 1.944 2.002", "H 0.297 1.277 3.671", "H -4.067 0.805 1.292", "H -2.989 1.508 3.298", "H -3.633 -0.769 3.029", "H 2.546 -1.888 -0.651", "H 1.168 -2.559 -0.102", "H 1.587 1.510 -1.995", "H 2.108 0.819 -0.739", "H 1.612 -1.697 -3.792", "H 1.037 -1.641 -2.339", "H -0.446 0.835 -2.055", "H 0.302 0.201 -3.222"], "intermediate 2": ["O 2.176 -0.231 -0.696", "Si 1.389 0.651 0.430", "O 0.247 -0.290 1.150", "Ge 2.945 1.550 1.987", "Ge -2.943 0.362 0.846", "O 0.685 2.019 -0.230", "N -0.255 1.844 -1.309", "O 0.816 -2.269 -1.758", "O 0.223 -3.040 0.856", "O -1.273 -0.580 -2.291", "H -2.038 -0.731 -1.707", "H -0.730 -0.015 1.156", "H 2.239 2.480 2.995", "H 4.049 2.360 1.277", "H 3.621 0.413 2.781", "H -4.274 0.128 1.699", "H -3.430 -0.526 -0.401", "H -3.422 1.746 0.205", "H 0.130 2.405 -2.076", "H -0.865 0.253 -1.928", "H 0.576 -2.702 -0.906", "H 1.707 -1.006 -1.127", "H 0.010 -1.747 -1.999", "H 0.202 -2.073 1.050", "H -0.688 -3.341 0.993", "H -1.097 2.337 -0.996"], "saddle 3": ["O 2.164 -0.231 -0.681", "Si 1.330 0.621 0.455", "O 0.177 -0.261 1.159", "Ge 2.900 1.560 1.986", "Ge -2.843 0.277 0.803", "O 0.698 2.016 -0.255", "N -0.230 1.837 -1.342", "O 0.837 -2.351 -1.717", "O 0.082 -2.928 0.893", "O -1.144 -0.580 -2.423", "H -1.957 -0.769 -1.928", "H -1.056 -0.001 1.035", "H 2.212 2.495 3.006", "H 4.002 2.383 1.281", "H 3.609 0.451 2.795", "H -3.873 -0.122 1.926", "H -3.488 -0.464 -0.433", "H -3.315 1.751 0.504", "H 0.161 2.392 -2.109", "H -0.787 0.249 -1.996", "H 0.539 -2.709 -0.848", "H 1.726 -1.032 -1.083", "H 0.078 -1.795 -2.022", "H 0.105 -1.943 1.048", "H -0.849 -3.176 0.992", "H -1.077 2.331 -1.044"], "the products' complex": ["O 2.076 0.558 -1.743", "Si 1.406 0.627 -0.219", "O 0.814 -0.762 0.272", "Ge 3.060 1.572 1.219", "Ge -2.896 -0.751 1.149", "O 0.243 1.867 -0.248", "N -0.818 1.702 -1.213", "O 0.666 -1.325 2.846", "O -0.346 -2.423 -1.383", "O -0.228 -0.271 -3.169", "H -0.341 -1.109 -2.664", "H -2.880 -0.973 -0.373", "H 2.482 1.908 2.612", "H 3.673 2.878 0.661", "H 4.232 0.590 1.449", "H -2.209 -1.936 1.849", "H -4.355 -0.651 1.633", "H -2.155 0.553 1.485", "H -0.926 2.630 -1.633", "H -0.559 0.425 -2.543", "H -0.279 -1.450 3.018", "H 1.463 0.203 -2.425", "H 0.712 -1.102 1.867", "H -1.261 -2.507 -1.075", "H 0.093 -1.802 -0.716", "H -1.665 1.548 -0.657"]}, "run_times": ["search by a learned potential (OrbMol-v2) plus a model of solvation (26 atoms): 537 s on 32 vCPUs (AMD EPYC).", "convergence of saddles, with the descents to their ends, by B3LYP-D4 in C-PCM water, in PySCF, 7 runs (26 atoms): 640 to 1,100 s each on 8 vCPUs (AMD EPYC, Intel Xeon).", "relaxation of the lowest candidates by B3LYP-D4 in C-PCM water, in PySCF, 4 runs (26 atoms): 515 to 649 s each on 8 vCPUs (AMD EPYC, Intel Xeon).", "vibrations by B3LYP-D4 in C-PCM water, in PySCF, 9 runs (13 to 26 atoms): 103 to 1,229 s each on 16 vCPUs (AMD EPYC, Intel Xeon).", "def2-TZVPD single points in PySCF, in four functionals in SMD water, and in ωB97M-V also in C-PCM and a vacuum, 14 runs (5 to 26 atoms): 25 to 1,493 s each on 4 vCPUs (AMD EPYC).", "search by a learned potential (OrbMol-v2) plus a model of solvation, 3 runs (13 atoms): 47 to 217 s each on 16 vCPUs (AMD EPYC, Intel Xeon).", "relaxation of the lowest candidates by B3LYP-D4 in C-PCM water, in PySCF, 5 runs (5 to 13 atoms): 22 to 213 s each on 4 vCPUs (AMD EPYC).", "vibrations by B3LYP-D4 in C-PCM water, in PySCF, 3 runs (5 to 13 atoms): 15 to 181 s each on 4 vCPUs (AMD EPYC).", "search by a learned potential (OrbMol-v2) plus a model of solvation, 2 runs (5 atoms): 15 to 72 s each on 4 vCPUs (AMD EPYC)."]}